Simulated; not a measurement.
{"series": "Wet etching by H₃PO₄, with 3 further water molecules: GeH₂(OH) bound to a chalcogen", "what_changes": "the group that leaves", "about": "These values are gathered from the members' own records, and the series may have further members that aren't given here. A pair of members is compared in the methods that have both. The methods disagree on it if two put it in opposite orders, each by more than any stated margin, and it's otherwise too close to tell if one is within that margin. Signs are counted likewise. A percentage is null where the mean size is within the margin. Agreement between methods doesn't show that they're right.", "quantities": [{"quantity": "the free-energy barrier at 25 °C, in kJ/mol, as the largest rise from the separate reactants, their complex or an intermediate", "methods_and_checks": ["Each cluster is a free molecule, whose name gives the bond that breaks after a dash, or as atoms 1 and 2 of its SMILES, and one step's rate isn't a film's etch rate. The functionals' values are def2-TZVPD single points by PySCF 2.15.1, in SMD water unless another continuum is named, on B3LYP-D4's structures, which a learned potential proposed, and with B3LYP-D4's vibrations. Any CCSD(T) is Psi4 1.11's DLPNO, with MP2's correction to the basis limit and ωB97M-V's solvation. The separate reactants are the cluster alone, and the etchant with its waters, each at 1 mol/L but for water, which is pure. Every method's barrier is along the path whose top is the lowest found by ωB97M-V, though it may start from a minimum beside that path, and every method's highest free energy is on that same path, which needn't be the lowest by the other methods. These calculations missed their check against measurements. ωB97M-V's barriers are 13 kJ/mol (17%) off on average for molecules in water, and order 49 of 53 clearly different pairs rightly, but its differences are about as far off as the measured ones are large. Against films' etch rates it's 27 kJ/mol (30%) off for Si, Ge and their compounds, and 44 (54%) too low for metals' oxides. It orders only 24 of 35 clear pairs of films rightly, and wrongly makes nitride faster than silica in dilute HF, and Ge slower than Si in H₂O₂."], "members": [{"member": "GeH₂(OH)–SGeH₃", "note": "Direct.", "ωB97M-V": 86.2, "PBE0-D3(BJ)": 76.6, "r²SCAN-D4": 68.9, "LC-ωPBE-D3(BJ)": 85.2, "ωB97M-V in C-PCM": 82.5}, {"member": "GeH₂(OH)–SeGeH₃", "note": "Direct. Its record lists a doubt.", "ωB97M-V": 81.3, "PBE0-D3(BJ)": 77.5, "r²SCAN-D4": 73.4, "LC-ωPBE-D3(BJ)": 80.9, "ωB97M-V in C-PCM": 83.3}, {"member": "GeH₂(OH)–TeGeH₃", "note": "Direct. Its record lists a doubt.", "ωB97M-V": 73.5, "PBE0-D3(BJ)": 70.9, "r²SCAN-D4": 68.9, "LC-ωPBE-D3(BJ)": 73.9, "ωB97M-V in C-PCM": 79.8}], "agreement": {"margin": 4.0, "all methods": {"on_each_member's_sign": {"agree": 3, "disagree": 0}, "on_each_pair's_order": {"agree": 0, "disagree": 1, "too_close_to_tell": 2}}, "PBE0-D3(BJ) against ωB97M-V": {"on_each_member's_sign": {"agree": 3, "disagree": 0}, "on_each_pair's_order": {"agree": 2, "disagree": 0, "too_close_to_tell": 1}, "mean_difference": -5.33, "mean_absolute_difference_as_percent_of_the_mean_size": 6.6, "mean_absolute_difference_in_changes_between_members_as_percent_of_their_mean_size": 55.1}, "r²SCAN-D4 against ωB97M-V": {"on_each_member's_sign": {"agree": 3, "disagree": 0}, "on_each_pair's_order": {"agree": 1, "disagree": 1, "too_close_to_tell": 1}, "mean_difference": -9.93, "mean_absolute_difference_as_percent_of_the_mean_size": 12.4, "mean_absolute_difference_in_changes_between_members_as_percent_of_their_mean_size": 100.0}, "LC-ωPBE-D3(BJ) against ωB97M-V": {"on_each_member's_sign": {"agree": 3, "disagree": 0}, "on_each_pair's_order": {"agree": 3, "disagree": 0}, "mean_difference": -0.333, "mean_absolute_difference_as_percent_of_the_mean_size": 0.7, "mean_absolute_difference_in_changes_between_members_as_percent_of_their_mean_size": 11.0}, "ωB97M-V in C-PCM against ωB97M-V": {"on_each_member's_sign": {"agree": 3, "disagree": 0}, "on_each_pair's_order": {"agree": 0, "disagree": 0, "too_close_to_tell": 3}, "mean_difference": 1.53, "mean_absolute_difference_as_percent_of_the_mean_size": 5.0, "mean_absolute_difference_in_changes_between_members_as_percent_of_their_mean_size": 78.7}}}, {"quantity": "the path's highest free energy above the separate reactants at 25 °C, in kJ/mol", "methods_and_checks": ["Each cluster is a free molecule, whose name gives the bond that breaks after a dash, or as atoms 1 and 2 of its SMILES, and one step's rate isn't a film's etch rate. The functionals' values are def2-TZVPD single points by PySCF 2.15.1, in SMD water unless another continuum is named, on B3LYP-D4's structures, which a learned potential proposed, and with B3LYP-D4's vibrations. Any CCSD(T) is Psi4 1.11's DLPNO, with MP2's correction to the basis limit and ωB97M-V's solvation. The separate reactants are the cluster alone, and the etchant with its waters, each at 1 mol/L but for water, which is pure. Every method's barrier is along the path whose top is the lowest found by ωB97M-V, though it may start from a minimum beside that path, and every method's highest free energy is on that same path, which needn't be the lowest by the other methods. These calculations missed their check against measurements. ωB97M-V's barriers are 13 kJ/mol (17%) off on average for molecules in water, and order 49 of 53 clearly different pairs rightly, but its differences are about as far off as the measured ones are large. Against films' etch rates it's 27 kJ/mol (30%) off for Si, Ge and their compounds, and 44 (54%) too low for metals' oxides. It orders only 24 of 35 clear pairs of films rightly, and wrongly makes nitride faster than silica in dilute HF, and Ge slower than Si in H₂O₂."], "members": [{"member": "GeH₂(OH)–SGeH₃", "ωB97M-V": 86.2, "PBE0-D3(BJ)": 76.6, "r²SCAN-D4": 68.9, "LC-ωPBE-D3(BJ)": 85.2, "ωB97M-V in C-PCM": 82.5}, {"member": "GeH₂(OH)–SeGeH₃", "ωB97M-V": 81.3, "PBE0-D3(BJ)": 77.5, "r²SCAN-D4": 73.4, "LC-ωPBE-D3(BJ)": 80.9, "ωB97M-V in C-PCM": 83.3}, {"member": "GeH₂(OH)–TeGeH₃", "ωB97M-V": 73.5, "PBE0-D3(BJ)": 70.9, "r²SCAN-D4": 68.9, "LC-ωPBE-D3(BJ)": 73.9, "ωB97M-V in C-PCM": 79.8}], "agreement": {"margin": 4.0, "all methods": {"on_each_member's_sign": {"agree": 3, "disagree": 0}, "on_each_pair's_order": {"agree": 0, "disagree": 1, "too_close_to_tell": 2}}, "PBE0-D3(BJ) against ωB97M-V": {"on_each_member's_sign": {"agree": 3, "disagree": 0}, "on_each_pair's_order": {"agree": 2, "disagree": 0, "too_close_to_tell": 1}, "mean_difference": -5.33, "mean_absolute_difference_as_percent_of_the_mean_size": 6.6, "mean_absolute_difference_in_changes_between_members_as_percent_of_their_mean_size": 55.1}, "r²SCAN-D4 against ωB97M-V": {"on_each_member's_sign": {"agree": 3, "disagree": 0}, "on_each_pair's_order": {"agree": 1, "disagree": 1, "too_close_to_tell": 1}, "mean_difference": -9.93, "mean_absolute_difference_as_percent_of_the_mean_size": 12.4, "mean_absolute_difference_in_changes_between_members_as_percent_of_their_mean_size": 100.0}, "LC-ωPBE-D3(BJ) against ωB97M-V": {"on_each_member's_sign": {"agree": 3, "disagree": 0}, "on_each_pair's_order": {"agree": 3, "disagree": 0}, "mean_difference": -0.333, "mean_absolute_difference_as_percent_of_the_mean_size": 0.7, "mean_absolute_difference_in_changes_between_members_as_percent_of_their_mean_size": 11.0}, "ωB97M-V in C-PCM against ωB97M-V": {"on_each_member's_sign": {"agree": 3, "disagree": 0}, "on_each_pair's_order": {"agree": 0, "disagree": 0, "too_close_to_tell": 3}, "mean_difference": 1.53, "mean_absolute_difference_as_percent_of_the_mean_size": 5.0, "mean_absolute_difference_in_changes_between_members_as_percent_of_their_mean_size": 78.7}}}, {"quantity": "the free energy of the whole reaction with the neutral reagent, between separate molecules with no explicit water at 25 °C, in kJ/mol", "methods_and_checks": ["Each cluster is a free molecule, whose name gives the bond that breaks after a dash, or as atoms 1 and 2 of its SMILES, and one step's rate isn't a film's etch rate. The functionals' values are def2-TZVPD single points by PySCF 2.15.1, in SMD water unless another continuum is named, on B3LYP-D4's structures, which a learned potential proposed, and with B3LYP-D4's vibrations. Any CCSD(T) is Psi4 1.11's DLPNO, with MP2's correction to the basis limit and ωB97M-V's solvation. The separate reactants are the cluster alone, and the etchant with its waters, each at 1 mol/L but for water, which is pure.", "Against eight measured equilibria, ωB97M-V's net reactions are 28 kJ/mol (109%) too favourable for the four in which HF replaces a borate's OH, and 6 (47%) off on average for the rest."], "members": [{"member": "GeH₂(OH)–SGeH₃", "ωB97M-V": 0.7, "PBE0-D3(BJ)": 8.9, "r²SCAN-D4": 4.1, "LC-ωPBE-D3(BJ)": 2.7, "CCSD(T)": 3.7, "ωB97M-V in C-PCM": 3.2}, {"member": "GeH₂(OH)–SeGeH₃", "ωB97M-V": 8.6, "PBE0-D3(BJ)": 17.9, "r²SCAN-D4": 12.1, "LC-ωPBE-D3(BJ)": 10.4, "CCSD(T)": 12.7, "ωB97M-V in C-PCM": 12.7}, {"member": "GeH₂(OH)–TeGeH₃", "ωB97M-V": 10.1, "PBE0-D3(BJ)": 21.9, "r²SCAN-D4": 15.0, "LC-ωPBE-D3(BJ)": 12.7, "CCSD(T)": 15.6, "ωB97M-V in C-PCM": 14.0}], "agreement": {"margin": 4.0, "all methods": {"on_each_member's_sign": {"agree": 2, "disagree": 0, "too_close_to_tell": 1}, "on_each_pair's_order": {"agree": 2, "disagree": 0, "too_close_to_tell": 1}}, "PBE0-D3(BJ) against ωB97M-V": {"on_each_member's_sign": {"agree": 2, "disagree": 0, "too_close_to_tell": 1}, "on_each_pair's_order": {"agree": 2, "disagree": 0, "too_close_to_tell": 1}, "mean_difference": 9.77, "mean_absolute_difference_as_percent_of_the_mean_size": 151.0, "mean_absolute_difference_in_changes_between_members_as_percent_of_their_mean_size": 38.3}, "r²SCAN-D4 against ωB97M-V": {"on_each_member's_sign": {"agree": 2, "disagree": 0, "too_close_to_tell": 1}, "on_each_pair's_order": {"agree": 2, "disagree": 0, "too_close_to_tell": 1}, "mean_difference": 3.93, "mean_absolute_difference_as_percent_of_the_mean_size": 60.8, "mean_absolute_difference_in_changes_between_members_as_percent_of_their_mean_size": 16.0}, "LC-ωPBE-D3(BJ) against ωB97M-V": {"on_each_member's_sign": {"agree": 2, "disagree": 0, "too_close_to_tell": 1}, "on_each_pair's_order": {"agree": 2, "disagree": 0, "too_close_to_tell": 1}, "mean_difference": 2.13, "mean_absolute_difference_as_percent_of_the_mean_size": 33.0, "mean_absolute_difference_in_changes_between_members_as_percent_of_their_mean_size": 8.5}, "CCSD(T) against ωB97M-V": {"on_each_member's_sign": {"agree": 2, "disagree": 0, "too_close_to_tell": 1}, "on_each_pair's_order": {"agree": 2, "disagree": 0, "too_close_to_tell": 1}, "mean_difference": 4.2, "mean_absolute_difference_as_percent_of_the_mean_size": 64.9, "mean_absolute_difference_in_changes_between_members_as_percent_of_their_mean_size": 26.6}, "ωB97M-V in C-PCM against ωB97M-V": {"on_each_member's_sign": {"agree": 2, "disagree": 0, "too_close_to_tell": 1}, "on_each_pair's_order": {"agree": 2, "disagree": 0, "too_close_to_tell": 1}, "mean_difference": 3.5, "mean_absolute_difference_as_percent_of_the_mean_size": 54.1, "mean_absolute_difference_in_changes_between_members_as_percent_of_their_mean_size": 17.0}}}]}